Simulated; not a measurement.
{"material": "amorphous Ti₀.₈Y₀.₂O₁.₉ on monolayer MoS₂", "family": "amorphous insulators on monolayer channels", "design": {"channel": "MoS2", "host": "Ti", "guest": "Y", "share": 0.2, "nitrogen": 0}, "what": "one cell of amorphous Ti₀.₈Y₀.₂O₁.₉", "formula": "Ti32Y8O76", "method": "Quenched from the melt with the learned potential PET-MAD, which also gave the vibrations, and relaxed with its cell in r²SCAN (our DFT code). The gap with vibrations is from one snapshot, so its difference from the gap at rest is noisy. A gap is at Γ. It passes over one filled level for every 20 anions, and up to as many empty ones that are spread over fewer than ten atoms. The number of empty levels that are passed over is 0 in r²SCAN, 0 in HSE06, and in dielectric-dependent PBE0 0 at rest and 2 in the snapshot. So those four gaps may not all end on the same level. With no empty level passed over in each, and the same filled ones, the gaps would be 3.34, 4.54, 4.89 and 4.40 eV. Our DFT code is version 0.2.0, and VASP is version 6.6.1, in our patched build r10. PET-MAD gives forces in two ways, as the gradient of its energy and by a quicker direct prediction, which needn't agree with it. This cell was quenched with the gradient, and the glasses in the method's own check against measurements with the direct forces. The optical permittivity is from r²SCAN in VASP.", "check_against_measurements": {"summary": "This method failed its check, against 20 barriers for holes by photoemission on MoS₂ and WS₂ of one or more layers. A change of insulator was 1.31 eV off (root mean square), where 0.5 was allowed and predicting no change gives 1.28. The values were 1.0 eV off, and the worst, one each of TiO₂ and ZnO, 2.5 eV. Three changes of channel on silica were 0.95 eV off, against 0.57. Six conduction edges by internal photoemission were from 0.4 eV too low to 1.4 eV too high. These figures are from before hydrogen was tethered to the anions in the melt. The channel's gap, which the barrier for electrons subtracts, is unchecked, as are the density, the permittivity and the bonds.", "properties": {}}, "caveats": ["By our own rule, a cell is partly crystallised if its cations' strongest Bragg peak is over half a perfect crystal's. Glassy ones have 0.15 to 0.4 of it, and some lie between.", "The hybrid's gaps of these glasses can miss those of real films by about 2 eV either way. Silica's is 9.9 eV against a measured 8.9 (Afanas'ev and Stesmans, 2000)."], "quench_ps": 14.7, "partly_crystallised": false, "density_g_cm3": 4.004, "optical_permittivity_zz": 4.85, "gap_ev": {"r2scan": 3.342, "hse06": 4.544, "dielectric_dependent_pbe0": 4.887, "dielectric_dependent_pbe0_with_vibrations": 4.587}, "cations": {"Ti": {"anions_around": 5.625, "median_bond_angstrom": 1.921}, "Y": {"anions_around": 7.125, "median_bond_angstrom": 2.348}}, "largest_force_left_ev_angstrom": 0.036, "structure_from_learned_potential": {"lattice_angstrom": [[11.27, 0.0, 0.0], [0.0, 11.27, 0.0], [0.0, 0.0, 11.27]], "sites_fractional": [["O", 0.7937, 0.3327, 0.4306], ["Ti", 0.2915, 0.077, 0.514], ["O", 0.0346, 0.5194, 0.8388], ["O", 0.4538, 0.2939, 0.8886], ["Ti", 0.2848, 0.3152, 0.9815], ["O", 0.9573, 0.177, 0.0479], ["Y", 0.8825, 0.7904, 0.5173], ["O", 0.2196, 0.7171, 0.0005], ["Ti", 0.3602, 0.6445, 0.0011], ["O", 0.3056, 0.9, 0.8559], ["O", 0.3009, 0.1775, 0.6926], ["Ti", 0.2918, 0.3313, 0.3923], ["O", 0.3717, 0.1883, 0.3329], ["Y", 0.0062, 0.2888, 0.4651], ["O", 0.3205, 0.9866, 0.1641], ["O", 0.5268, 0.6564, 0.6535], ["Ti", 0.5823, 0.9595, 0.4761], ["Ti", 0.5816, 0.095, 0.689], ["O", 0.0822, 0.3748, 0.6504], ["Y", 0.6959, 0.9902, 0.1878], ["O", 0.1453, 0.3494, 0.3282], ["O", 0.6825, 0.1829, 0.9434], ["O", 0.7119, 0.3815, 0.0933], ["O", 0.2374, 0.9767, 0.4021], ["O", 0.543, 0.0524, 0.0814], ["Y", 0.7079, 0.6104, 0.6992], ["O", 0.1639, 0.3626, 0.0772], ["O", 0.892, 0.9829, 0.1793], ["Ti", 0.0358, 0.0996, 0.9161], ["O", 0.6668, 0.1411, 0.5128], ["O", 0.6473, 0.6046, 0.0563], ["Ti", 0.1051, 0.8897, 0.6396], ["O", 0.2548, 0.9617, 0.6298], ["O", 0.7487, 0.9343, 0.4524], ["O", 0.5532, 0.0531, 0.3152], ["O", 0.4718, 0.771, 0.9816], ["O", 0.4105, 0.6287, 0.1594], ["Ti", 0.4239, 0.0973, 0.1927], ["Y", 0.1056, 0.5753, 0.533], ["O", 0.2874, 0.6314, 0.4562], ["O", 0.4045, 0.422, 0.6914], ["Ti", 0.9721, 0.6631, 0.803], ["Ti", 0.9613, 0.1275, 0.2152], ["O", 0.7462, 0.8914, 0.0074], ["Ti", 0.9718, 0.3805, 0.7799], ["Ti", 0.5312, 0.2094, 0.4129], ["Y", 0.466, 0.7975, 0.77], ["O", 0.2585, 0.4287, 0.529], ["O", 0.4584, 0.0883, 0.5316], ["O", 0.5989, 0.8159, 0.1789], ["O", 0.904, 0.9922, 0.9049], ["Ti", 0.8003, 0.2518, 0.0246], ["O", 0.3984, 0.2181, 0.0814], ["O", 0.1169, 0.7684, 0.7556], ["Ti", 0.2694, 0.0531, 0.8016], ["Ti", 0.8008, 0.527, 0.4351], ["O", 0.3144, 0.7816, 0.2751], ["O", 0.6469, 0.7891, 0.8429], ["O", 0.8198, 0.6091, 0.8734], ["O", 0.5597, 0.925, 0.6325], ["Ti", 0.2877, 0.6129, 0.2998], ["Ti", 0.0661, 0.4214, 0.1928], ["O", 0.1043, 0.0737, 0.2345], ["Ti", 0.5211, 0.1618, 0.954], ["Ti", 0.6289, 0.7625, 0.0174], ["O", 0.7711, 0.1796, 0.1826], ["O", 0.0035, 0.2241, 0.824], ["O", 0.6199, 0.4829, 0.848], ["O", 0.9947, 0.7697, 0.9368], ["O", 0.9173, 0.12, 0.3881], ["O", 0.1343, 0.5747, 0.2678], ["O", 0.847, 0.8056, 0.7294], ["O", 0.6652, 0.4585, 0.5535], ["Ti", 0.8435, 0.0704, 0.5209], ["Ti", 0.4809, 0.7587, 0.2796], ["O", 0.0858, 0.7807, 0.5265], ["O", 0.87, 0.7508, 0.1311], ["O", 0.5959, 0.3015, 0.2894], ["O", 0.8565, 0.3748, 0.9286], ["O", 0.2395, 0.3714, 0.8348], ["Ti", 0.2533, 0.3339, 0.6742], ["O", 0.9422, 0.3121, 0.2423], ["Ti", 0.1531, 0.8393, 0.9145], ["Ti", 0.7621, 0.3304, 0.2716], ["O", 0.4816, 0.0649, 0.8222], ["Ti", 0.4533, 0.4566, 0.8393], ["O", 0.7256, 0.0329, 0.7346], ["Ti", 0.1951, 0.9262, 0.2544], ["O", 0.7457, 0.6581, 0.5143], ["O", 0.9621, 0.9702, 0.5832], ["O", 0.2206, 0.1486, 0.9254], ["O", 0.3589, 0.4512, 0.3004], ["Ti", 0.9299, 0.8785, 0.0508], ["O", 0.3921, 0.6142, 0.8409], ["O", 0.5036, 0.8405, 0.4168], ["Ti", 0.7342, 0.3158, 0.6052], ["O", 0.9632, 0.5298, 0.1389], ["O", 0.5183, 0.6168, 0.3476], ["O", 0.8316, 0.4114, 0.6999], ["O", 0.0919, 0.9503, 0.0215], ["Y", 0.4583, 0.5308, 0.5258], ["O", 0.1102, 0.9986, 0.7935], ["O", 0.1979, 0.2086, 0.4995], ["Ti", 0.7406, 0.4986, 0.9589], ["O", 0.9499, 0.6295, 0.6461], ["O", 0.7345, 0.4972, 0.2888], ["Ti", 0.982, 0.6772, 0.2218], ["O", 0.9094, 0.6697, 0.3627], ["O", 0.621, 0.2519, 0.7025], ["O", 0.459, 0.3283, 0.4829], ["Y", 0.5402, 0.4823, 0.1974], ["O", 0.8745, 0.2073, 0.6019], ["O", 0.9594, 0.4764, 0.4559], ["Ti", 0.7763, 0.9093, 0.8271], ["O", 0.0772, 0.8157, 0.2234], ["O", 0.3837, 0.4655, 0.0058]]}, "structure_after_r2scan": {"lattice_angstrom": [[10.773, -0.014, -0.125], [-0.014, 11.459, 0.052], [-0.125, 0.052, 11.622]], "sites_fractional": [["O", 0.8076, 0.3433, 0.4296], ["Ti", 0.2529, 0.0497, 0.4995], ["O", 0.0527, 0.5055, 0.8733], ["O", 0.4721, 0.3035, 0.894], ["Ti", 0.3033, 0.3336, 0.9901], ["O", 0.964, 0.174, 0.0518], ["Y", 0.8832, 0.8071, 0.4555], ["O", 0.2486, 0.7338, 0.0057], ["Ti", 0.3883, 0.6521, 0.0021], ["O", 0.3213, 0.9022, 0.8464], ["O", 0.2889, 0.1818, 0.6858], ["Ti", 0.2787, 0.3261, 0.386], ["O", 0.3626, 0.2045, 0.3067], ["Y", 0.0161, 0.3059, 0.4854], ["O", 0.3315, 0.9684, 0.1759], ["O", 0.5295, 0.6501, 0.6508], ["Ti", 0.5649, 0.9695, 0.4704], ["Ti", 0.5924, 0.0954, 0.693], ["O", 0.082, 0.3795, 0.675], ["Y", 0.6918, 0.9966, 0.1943], ["O", 0.1244, 0.3548, 0.3205], ["O", 0.6895, 0.1791, 0.949], ["O", 0.7004, 0.3766, 0.0957], ["O", 0.1989, 0.9458, 0.3925], ["O", 0.5389, 0.0543, 0.0795], ["Y", 0.7274, 0.6083, 0.7022], ["O", 0.1669, 0.3654, 0.0754], ["O", 0.8935, 0.9841, 0.1801], ["Ti", 0.0512, 0.1002, 0.9269], ["O", 0.6488, 0.1352, 0.5099], ["O", 0.6538, 0.5929, 0.071], ["Ti", 0.0641, 0.8747, 0.6655], ["O", 0.2178, 0.9658, 0.6324], ["O", 0.7402, 0.95, 0.4203], ["O", 0.544, 0.0597, 0.3052], ["O", 0.5139, 0.7596, 0.9687], ["O", 0.4164, 0.6344, 0.1608], ["Ti", 0.419, 0.0977, 0.1879], ["Y", 0.1076, 0.5788, 0.5817], ["O", 0.2711, 0.6126, 0.4629], ["O", 0.4047, 0.4301, 0.6844], ["Ti", 0.992, 0.6473, 0.8402], ["Ti", 0.9634, 0.1316, 0.2137], ["O", 0.7422, 0.8862, 0.9925], ["Ti", 0.9732, 0.3766, 0.8042], ["Ti", 0.5154, 0.2079, 0.405], ["Y", 0.4824, 0.7879, 0.7665], ["O", 0.2281, 0.3995, 0.526], ["O", 0.421, 0.0748, 0.4896], ["O", 0.6045, 0.8144, 0.1904], ["O", 0.9108, 0.9941, 0.9263], ["Ti", 0.8011, 0.2543, 0.0385], ["O", 0.3962, 0.2198, 0.0745], ["O", 0.1303, 0.7548, 0.7741], ["Ti", 0.271, 0.05, 0.7892], ["Ti", 0.8041, 0.5341, 0.4351], ["O", 0.3005, 0.7671, 0.2822], ["O", 0.6818, 0.7909, 0.7876], ["O", 0.8248, 0.6138, 0.8926], ["O", 0.5486, 0.944, 0.6263], ["Ti", 0.2772, 0.605, 0.3093], ["Ti", 0.0614, 0.4247, 0.1795], ["O", 0.1137, 0.0732, 0.2262], ["Ti", 0.5212, 0.1627, 0.9528], ["Ti", 0.6654, 0.7549, 0.0566], ["O", 0.7662, 0.1776, 0.1869], ["O", 0.006, 0.2233, 0.8352], ["O", 0.6232, 0.4914, 0.851], ["O", 0.007, 0.7695, 0.9574], ["O", 0.9213, 0.1404, 0.3778], ["O", 0.125, 0.5748, 0.2435], ["O", 0.9111, 0.8491, 0.7382], ["O", 0.6737, 0.4683, 0.549], ["Ti", 0.8401, 0.079, 0.4982], ["Ti", 0.4735, 0.7551, 0.2836], ["O", 0.0588, 0.7675, 0.55], ["O", 0.8414, 0.7517, 0.1213], ["O", 0.5927, 0.3006, 0.2944], ["O", 0.8583, 0.3747, 0.9405], ["O", 0.2609, 0.3773, 0.8409], ["Ti", 0.2578, 0.335, 0.6835], ["O", 0.9283, 0.3199, 0.2104], ["Ti", 0.1698, 0.8452, 0.9181], ["Ti", 0.7629, 0.333, 0.2759], ["O", 0.4824, 0.0779, 0.8171], ["Ti", 0.4522, 0.4597, 0.8342], ["O", 0.7367, 0.0393, 0.7425], ["Ti", 0.1834, 0.9205, 0.2397], ["O", 0.7728, 0.6682, 0.5204], ["O", 0.9503, 0.9726, 0.5546], ["O", 0.2293, 0.1384, 0.9144], ["O", 0.3512, 0.4515, 0.3018], ["Ti", 0.9362, 0.8842, 0.0525], ["O", 0.3892, 0.6114, 0.8435], ["O", 0.4971, 0.8434, 0.4126], ["Ti", 0.7396, 0.3211, 0.6053], ["O", 0.9443, 0.5299, 0.1186], ["O", 0.5097, 0.6188, 0.3544], ["O", 0.8304, 0.4025, 0.712], ["O", 0.1104, 0.9508, 0.0306], ["Y", 0.4662, 0.5275, 0.5246], ["O", 0.1058, 0.9878, 0.8088], ["O", 0.1792, 0.186, 0.4681], ["Ti", 0.743, 0.4981, 0.9697], ["O", 0.9443, 0.6138, 0.6964], ["O", 0.7288, 0.4938, 0.2911], ["Ti", 0.9662, 0.6678, 0.1989], ["O", 0.8937, 0.6607, 0.3354], ["O", 0.6208, 0.2551, 0.6904], ["O", 0.4462, 0.3237, 0.4797], ["Y", 0.5362, 0.4787, 0.1976], ["O", 0.8711, 0.2071, 0.5924], ["O", 0.9657, 0.4979, 0.4792], ["Ti", 0.7912, 0.9099, 0.8242], ["O", 0.0567, 0.8118, 0.2036], ["O", 0.3994, 0.4704, 0.0146]]}, "run_times": ["r²SCAN and HSE06 on the channel in our DFT code, 2 runs (3 to 12 atoms): 8 to 30 s each on 16 vCPUs (AMD EPYC, Intel Xeon).", "melt and quench of the film with PET-MAD, 16 runs (128 atoms): 1,854 to 2,181 s each on 4 vCPUs (AMD EPYC).", "relaxation of the sheet on the film with PET-MAD and D3, 16 runs (164 atoms): 467 to 1,077 s each on 4 vCPUs (AMD EPYC).", "r²SCAN+rVV10 relaxation of the stack in our DFT code, 16 runs (164 atoms): 61 to 167 s each on 16 vCPUs (AMD EPYC, Intel Xeon).", "melt, quench and vibrations of the glass with PET-MAD, on its energy's gradient, 6 runs (116 atoms): 3,520 to 4,761 s each on 4 vCPUs (AMD EPYC).", "r²SCAN relaxation of the glass in our DFT code, 6 runs (116 atoms): 169 to 1,050 s each on 16 vCPUs (AMD EPYC, Intel Xeon).", "levels of the glass in our DFT code, once with HSE06 and twice with dielectric-dependent PBE0, 6 runs (116 atoms): 367 to 795 s each on 16 vCPUs (AMD EPYC, Intel Xeon)."]}